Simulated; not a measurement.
{"formula": "RuIn3", "space_group": "P4_2/mnm", "property": "relaxed structure and ground state", "method": {"name": "SCAN", "program": "VASP 6.6.1", "in_general": "The crystal is relaxed with density functional theory in VASP, a plane-wave PAW code, using SCAN, a meta-GGA functional, with spin. DFT starts from a learned potential's guess (PET-MAD or PET-OMat) where that lies near the starting structure, and from the starting structure too where the guess goes far. A few collinear magnetic orders are tried wherever a moment survives, and the relaxation keeps the starting symmetry unless such an order lowers it. All this is at 0 K, for perfectly ordered crystals, without zero-point energy, spin–orbit coupling, a Hubbard U or long-range dispersion forces. VASP gives the energies, forces and stresses, and our own optimiser moves the atoms and the cell, with the stress corrected for the finite cutoff."}, "values": {"volume_Å3_per_atom": 22.17, "density_g_per_cm3": 8.34, "formation_energy_eV_per_atom": -0.261, "band_gap_eV": 0.51, "least_direct_gap_eV": 0.85, "magnetic_order": "none"}, "structure": {"cell": {"a": 6.985, "c": 7.272}, "sites": [["Ru", "4f", 0.1564, 0.1564, 0], ["In", "4c", 0, 0.5, 0], ["In", "8j", 0.345, 0.345, 0.2635]], "relaxed_in": "SCAN", "starting_structure": "a calculated one from the Materials Project", "before_relaxation": {"space_group": "P4_2/mnm", "cell": {"a": 7.029, "c": 7.314}, "sites": [["Ru", "4f", 0.1559, 0.1559, 0], ["In", "4c", 0, 0.5, 0], ["In", "8j", 0.3447, 0.3447, 0.2635]]}}, "notes_on_the_results": {"notes": ["Relaxed RuIn₃: space group P4_2/mnm, 16 atoms in the primitive cell, 22.17 Å³ per atom, 8.34 g/cm³", "Neighbours: Ru has 8 In (2 at 2.64, 2 at 2.67 and 4 at 2.77 Å) and 1 Ru at 3.09 Å. In1 has 2 Ru at 2.64 Å (180° apart) and 8 In (4 at 3.15 and 4 at 3.26 Å). In2 has 3 Ru (1 at 2.67 and 2 at 2.77 Å) and 6 In at 3.06 to 3.44 Å.", "Formation energy: −0.261 eV per atom, from hcp Ru (space group P6_3/mmc) and tetragonal In (space group I4/mmm).", "Magnetism: no moments survive from a start with parallel spins.", "Band gap (SCAN): 0.51 eV, indirect, from a point near k = (0.44, 0.43, 0.5) to a point near k = (0, 0, 0.4). The least direct gap is 0.85 eV, at M. Here k is in the reciprocal axes of the conventional cell."]}, "run_times": {"this_calculation": ["VASP, SCAN single point, 3 runs (16 atoms): from 11 min (3×3×3 k-mesh, spin-polarised, light settings) to 21 min (64 k-points) on 4 vCPUs, summing to 45 min.", "The learned potential PET-OMat, finite-difference Hessian to precondition DFT's relaxation (16 atoms): 11 s on 4 vCPUs (AMD EPYC).", "VASP, SCAN relaxation (16 atoms, 36 k-points, 4 steps): 12 min on 16 vCPUs (AMD EPYC).", "VASP, SCAN single point with band energies (16 atoms, 54 k-points, bands at 109 k-points): 31 min on 16 vCPUs (AMD EPYC).", "Together these used 14 vCPU-hours."]}}